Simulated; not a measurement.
{"property": "hyperfine couplings of a paramagnetic defect, as ESR and ENDOR would see them", "host": "silicon", "formula": "Si", "defect": "C on a site of Si next to an interstitial F", "symbol": "C_Si–F_i", "charge": 0, "spin_S": "1/2", "method": "Every coupling is calculated by DFT, and not measured, in the plane-wave PAW program VASP 6.6.1 (a patched build), with the tensors as in Szász, Hornos, Marsman and Gali (Phys. Rev. B 88, 075202). Each is under its method's name: the screened hybrid HSE06; DD-PBE0, an unscreened hybrid with a share of 1/ε∞ = 0.089 of exact exchange (with ε∞ from HSE06 in our DFT code); the meta-GGA r²SCAN; or the GGA PBEsol. With less exact exchange a trapped carrier tends to spread further. The cell has 216 sites, on r²SCAN's lattice from our DFT code, with the Γ point alone, a cutoff of 400 eV and the PAW files C, F and Si_GW. The starting structure and the spin came from an earlier search over sites, shapes and spins, in r²SCAN and HSE06 in our DFT code. HSE06 relaxed it at that spin, aiming at forces under 0.05 eV/Å. Each method was then made self-consistent at that one structure and spin, from HSE06's orbitals. To show the one k-point's error, which is probably smaller in the hybrids, PBEsol was also run on a 2×2×2 Monkhorst–Pack mesh. The contact term includes VASP's perturbative term for the core's polarisation at C and F, which VASP finds with a GGA's potential in every method. It leaves out the frozen core's polarisation at Si. The calculation is scalar-relativistic, with no spin–orbit coupling, and so has no g shift and no orbital term. It has no vibrations either. Nuclear spins, moments and abundances are from EasySpin's table, after Stone (IAEA INDC(NDS)-0658 and 0650).", "lab_check": "For nuclei other than transition-metal guests' own, the method passed its check against 73 measured couplings of 45 centres: HSE06's median error in a coupling's size was 7%, with 65 within 30%. DD-PBE0's was 7%, r²SCAN's 10% and PBEsol's 19%. HSE06's median error in 16 measured quadrupole couplings' sizes was 8%, and 58 of 71 centres had the point group of their source's model. Signs weren't checked, and many of the measured values were read from abstracts or from others' tables. Another 8 measured centres have no finished calculation.", "known_error": "In tests in HSE06 on a few centres, the largest coupling of the atom with the most spin changed by up to 7% in a cell twice as large (5 centres, in SiC, AlN, Si₃N₄ and HfO₂), by up to 3% with a higher cutoff and finer grids (9 centres), and by under 1% when relaxed further (10). In the first two of those tests, weaker couplings changed by up to 11% and 6%. All of those were at the Γ point. For five more centres in smaller cells of InGaZnO₄, In₂O₃ and ZnO, three of them at a mean-value point, the higher cutoff and finer grids changed none by over 4%. In narrower gaps the spin reaches further, and the errors are larger: for Se⁺ in Si, in PBEsol, 512 sites on a mesh changed the nearest Si's coupling by about 20%, and a weaker one by over a factor of two. Each PAW file was tested on a few small radicals or free ions, against all-electron X2C in PySCF in the same functional, with the coupling's operator by our own code. Each isotope below has VASP's error in a for the worst test with s-like spin, and for the worst with pure p or d spin, whose a comes from polarisation alone, where there was such a test. Those errors are percentages of the all-electron HSE06 value, and a positive one lies on the side away from zero. With p or d spin, much of r²SCAN's and PBEsol's difference from HSE06 in a is this error in the core's treatment, so b and the atoms' spins compare the functionals more fairly. The field gradients weren't tested in that way. Quadrupole couplings of B, Zn, Ga, Ge and In may be somewhat off. Searching 61 defects again, with three times the random moves, found a lower state at 7 of their 183 stable charges (4%).", "definitions": "Couplings are for H = S·A·I, with the state's whole spin S, and include the sign of the isotope's magnetic moment. The isotropic part a is the contact term. The axial part b is half of the dipolar principal value of largest size, so an axial tensor has a + 2b along its axis and a − b across it. At g = 2, 28.0 MHz splits a line by 1 mT. Vzz is the electric field gradient's principal value of largest size, and η is |Vxx − Vyy|/|Vzz|. In the methods other than HSE06, b and Vzz are from the principal values whose axes lie nearest to HSE06's. An atom's spin is the net spin, in electrons, of all the space that is nearer to it than to any other atom, so a vacancy's is shared among its neighbours. The parts by angular momentum are those within its PAW sphere, which misses much of a diffuse orbital and can take in some of a neighbour's. Places are in Å from the defect's middle. They and the axes are in the Cartesian frame of the primitive cell below. A small v is a vacancy.", "notes": ["In the search this charge was never the lowest, at any Fermi level in the gap, so it would be seen only out of equilibrium, as after light or irradiation.", "In HSE06 16% of the net spin lies on the half of the cell's atoms that are furthest from the defect and from its main spins, so its couplings probably depend on the cell's size."], "structure_in_HSE06": {"in_words": "One F lies between the sites, with 2 Si at 1.75 to 1.83 Å. One C lies on a 4-fold site of Si, with 4 Si at 1.95 to 2.01 Å. Those two atoms are 2.75 Å apart. Of the host's other atoms, these have drawn apart: Si–Si from 2.36 to 3.54 Å.", "atoms_as_element_x_y_z_spin": ["F -0.19 -0.97 -0.96 0.02", "C 0.19 0.97 0.96 0.03", "Si 0.47 -2.10 -2.11 0.01", "Si -1.29 0.08 0.06 0.19", "Si -1.00 2.10 2.09 0.03", "Si 1.35 2.04 -0.27 0.02", "Si 1.35 -0.26 2.03 0.02", "Si 1.65 -3.32 -0.52 0.00", "Si 1.65 -0.51 -3.33 0.00", "Si -2.52 -1.78 0.93 0.04", "Si -2.52 0.93 -1.80 0.04"]}, "spin_on_all_atoms_by_element": {"HSE06": {"C": 0.03, "F": 0.02, "Si": 0.95}, "DD-PBE0": {"C": 0.03, "F": 0.02, "Si": 0.95}, "r²SCAN": {"C": 0.03, "F": 0.02, "Si": 0.95}, "PBEsol": {"C": 0.03, "F": 0.01, "Si": 0.96}, "PBEsol on the mesh": {"C": 0.03, "F": 0.02, "Si": 0.95}}, "isotopes": {"¹⁹F": {"I": "1/2", "γ/2π_MHz/T": 40.078, "natural_abundance_percent": 100.0, "tests_on_radicals": {"with s-like spin": {"all_electron_a_in_HSE06_MHz": 999, "VASP's_error_percent": {"HSE06": -1, "r²SCAN": 7, "PBEsol": 0}}, "with pure p spin": {"all_electron_a_in_HSE06_MHz": 153, "VASP's_error_percent": {"HSE06": 32, "r²SCAN": 205, "PBEsol": 59}}, "VASP's_error_in_b_in_HSE06_percent": 1}}, "¹³C": {"I": "1/2", "γ/2π_MHz/T": 10.708, "natural_abundance_percent": 1.07, "tests_on_radicals": {"with s-like spin": {"all_electron_a_in_HSE06_MHz": 288, "VASP's_error_percent": {"HSE06": 1, "r²SCAN": 9, "PBEsol": 5}}, "with pure p spin": {"all_electron_a_in_HSE06_MHz": 83.2, "VASP's_error_percent": {"HSE06": 5, "r²SCAN": 40, "PBEsol": 19}}, "VASP's_error_in_b_in_HSE06_percent": 3}}, "²⁹Si": {"I": "1/2", "γ/2π_MHz/T": -8.465, "natural_abundance_percent": 4.6832, "tests_on_radicals": {"with s-like spin": {"all_electron_a_in_HSE06_MHz": -416, "VASP's_error_percent": {"HSE06": 1, "r²SCAN": -5, "PBEsol": 2}}, "with pure p spin": {"all_electron_a_in_HSE06_MHz": -145, "VASP's_error_percent": {"HSE06": 3, "r²SCAN": -15, "PBEsol": 8}}, "VASP's_error_in_b_in_HSE06_percent": -1}}}, "about_the_shells": "No symmetry was imposed on the runs. The approximate point group has those of the crystal's operations that keep the nearby atoms within 0.07 Å (0.2 Å in a flexible network, if its bonds match), and the main spins and their couplings within 15%, in HSE06 or on a mesh if one was run. Spins and tensors are averaged over it, since the supercell and its k-point often have less symmetry than the defect. Where they split like nuclei by more than that, the group found is too low. A shell is the nuclei of one element that lie about as far from the defect's middle and whose principal values match within about 5% of the largest, by symmetry or by chance. Its values are their mean, and its place, neighbours and axis are those of one of them. Only the defect's own atoms, those with the most spin and the most strongly coupled are given, and none that lies nearly as close to the defect's image in the next cell. The values are for one frozen structure, whose spin can be gathered on fewer atoms than ESR finds. A real centre that hops or tunnels between like distortions shows their average, and one on another of the host's sites may differ.", "approximate_point_group": "Cs", "shells": [{"nucleus": "¹⁹F", "count": 1, "role": "the defect's own", "caution": "Some of these results are doubtful; see the notes after them.", "place_Å": "-0.19 -0.97 -0.96", "from_the_nearest_atom_with_the_most_spin_Å": 1.83, "neighbours": "2 Si at 1.75 to 1.83 Å", "spin_on_each_atom": {"HSE06": 0.021, "DD-PBE0": 0.018, "r²SCAN": 0.018, "PBEsol": 0.015, "PBEsol on the mesh": 0.019}, "spin_in_its_sphere_in_HSE06": {"s": 0.002, "p": 0.002}, "isotropic_a_MHz": {"HSE06": 193, "DD-PBE0": 163, "r²SCAN": 169, "PBEsol": 122, "PBEsol on the mesh": 210}, "core's_part_of_a_in_HSE06_MHz": 0.66, "axial_b_MHz": {"HSE06": 6.67, "DD-PBE0": 6.24, "r²SCAN": 6.7, "PBEsol": 5.3, "PBEsol on the mesh": 4.65}, "principal_values_in_HSE06_MHz": [206, 187, 186], "axis_of_b_in_HSE06": "0.97 -0.18 -0.18", "notes_on_the_results": {"caution": ["Between the one k-point and the mesh, PBEsol differs by over a third in this shell's largest hyperfine coupling, so every method is rough there."]}}, {"nucleus": "¹³C", "count": 1, "role": "the defect's own", "place_Å": "0.19 0.97 0.96", "from_the_nearest_atom_with_the_most_spin_Å": 1.95, "neighbours": "4 Si at 1.95 to 2.01 Å", "spin_on_each_atom": {"HSE06": 0.032, "DD-PBE0": 0.029, "r²SCAN": 0.033, "PBEsol": 0.025, "PBEsol on the mesh": 0.026}, "spin_in_its_sphere_in_HSE06": {"s": 0.011, "p": 0.004}, "isotropic_a_MHz": {"HSE06": 86.7, "DD-PBE0": 79.2, "r²SCAN": 92.7, "PBEsol": 62.3, "PBEsol on the mesh": 52.5}, "core's_part_of_a_in_HSE06_MHz": 1.69, "axial_b_MHz": {"HSE06": 0.65, "DD-PBE0": 0.63, "r²SCAN": 0.63, "PBEsol": 0.58, "PBEsol on the mesh": 0.84}, "principal_values_in_HSE06_MHz": [88.0, 86.4, 85.7], "axis_of_b_in_HSE06": "0.86 0.36 0.36"}, {"nucleus": "²⁹Si", "count": 1, "role": "the one with the most spin in HSE06", "place_Å": "-1.29 0.08 0.06", "neighbours": "1 F at 1.83 Å, 1 C at 1.95 Å and 2 Si at 2.38 to 2.39 Å", "spin_on_each_atom": {"HSE06": 0.191, "DD-PBE0": 0.169, "r²SCAN": 0.187, "PBEsol": 0.133, "PBEsol on the mesh": 0.147}, "spin_in_its_sphere_in_HSE06": {"s": 0.015, "p": 0.047, "d": 0.008}, "isotropic_a_MHz": {"HSE06": -133, "DD-PBE0": -119, "r²SCAN": -144, "PBEsol": -106, "PBEsol on the mesh": -102}, "axial_b_MHz": {"HSE06": -18.4, "DD-PBE0": -16.0, "r²SCAN": -18.9, "PBEsol": -12.1, "PBEsol on the mesh": -13.9}, "principal_values_in_HSE06_MHz": [-170, -115, -115], "axis_of_b_in_HSE06": "-0.57 0.58 0.58"}, {"nucleus": "²⁹Si", "count": 2, "place_Å": "-2.52 0.93 -1.80", "from_the_nearest_atom_with_the_most_spin_Å": 2.39, "neighbours": "4 Si at 2.33 to 2.39 Å", "spin_on_each_atom": {"HSE06": 0.043, "DD-PBE0": 0.039, "r²SCAN": 0.041, "PBEsol": 0.034, "PBEsol on the mesh": 0.035}, "spin_in_its_sphere_in_HSE06": {"s": 0.006, "p": 0.005, "d": 0.003}, "isotropic_a_MHz": {"HSE06": -53.5, "DD-PBE0": -47.6, "r²SCAN": -51.3, "PBEsol": -37.8, "PBEsol on the mesh": -34.2}, "axial_b_MHz": {"HSE06": -2.55, "DD-PBE0": -2.25, "r²SCAN": -2.64, "PBEsol": -1.74, "PBEsol on the mesh": -1.68}, "principal_values_in_HSE06_MHz": [-58.6, -51.6, -50.3], "axis_of_b_in_HSE06": "-0.52 0.71 -0.47"}, {"nucleus": "²⁹Si", "count": 1, "place_Å": "0.21 3.55 3.54", "from_the_nearest_atom_with_the_most_spin_Å": 5.14, "neighbours": "4 Si at 2.35 to 2.39 Å", "spin_on_each_atom": {"HSE06": 0.021, "DD-PBE0": 0.02, "r²SCAN": 0.021, "PBEsol": 0.018, "PBEsol on the mesh": 0.019}, "spin_in_its_sphere_in_HSE06": {"s": 0.005, "p": 0.005}, "isotropic_a_MHz": {"HSE06": -50.1, "DD-PBE0": -46.6, "r²SCAN": -48.4, "PBEsol": -43.3, "PBEsol on the mesh": -47.3}, "axial_b_MHz": {"HSE06": -1.8, "DD-PBE0": -1.66, "r²SCAN": -1.77, "PBEsol": -1.46, "PBEsol on the mesh": -1.39}, "principal_values_in_HSE06_MHz": [-53.6, -48.4, -48.1], "axis_of_b_in_HSE06": "0.31 0.67 0.67"}, {"nucleus": "²⁹Si", "count": 2, "place_Å": "0.18 3.51 -1.78", "from_the_nearest_atom_with_the_most_spin_Å": 4.17, "neighbours": "4 Si at 2.35 to 2.41 Å", "spin_on_each_atom": {"HSE06": 0.004, "DD-PBE0": 0.005, "r²SCAN": 0.004, "PBEsol": 0.006, "PBEsol on the mesh": 0.005}, "spin_in_its_sphere_in_HSE06": {"s": 0.003}, "isotropic_a_MHz": {"HSE06": -27.1, "DD-PBE0": -28.2, "r²SCAN": -26.7, "PBEsol": -31.5, "PBEsol on the mesh": -27.8}, "axial_b_MHz": {"HSE06": -0.33, "DD-PBE0": -0.28, "r²SCAN": -0.38, "PBEsol": -0.2, "PBEsol on the mesh": -0.14}, "principal_values_in_HSE06_MHz": [-27.8, -27.0, -26.6], "axis_of_b_in_HSE06": "0.46 0.71 -0.53"}, {"nucleus": "²⁹Si", "count": 1, "place_Å": "0.47 -2.10 -2.11", "from_the_nearest_atom_with_the_most_spin_Å": 3.54, "neighbours": "1 F at 1.75 Å and 3 Si at 2.33 Å", "spin_on_each_atom": {"HSE06": 0.009, "DD-PBE0": 0.009, "r²SCAN": 0.009, "PBEsol": 0.009, "PBEsol on the mesh": 0.017}, "spin_in_its_sphere_in_HSE06": {"s": 0.002, "p": 0.003}, "isotropic_a_MHz": {"PBEsol": -27.0, "PBEsol on the mesh": -16.4}, "axial_b_MHz": {"HSE06": -1.14, "DD-PBE0": -1.09, "r²SCAN": -1.12, "PBEsol": -0.96, "PBEsol on the mesh": -1.89}, "principal_values_in_HSE06_MHz": [-21.3, -17.9, -17.9], "axis_of_b_in_HSE06": "-0.44 0.64 0.64"}, {"nucleus": "²⁹Si", "count": 2, "place_Å": "-3.92 2.27 -0.50", "from_the_nearest_atom_with_the_most_spin_Å": 3.47, "neighbours": "4 Si at 2.33 to 2.36 Å", "spin_on_each_atom": {"HSE06": 0.014, "DD-PBE0": 0.013, "r²SCAN": 0.012, "PBEsol": 0.012, "PBEsol on the mesh": 0.013}, "spin_in_its_sphere_in_HSE06": {"s": 0.002, "p": -0.001, "d": 0.001}, "isotropic_a_MHz": {"HSE06": -20.1, "DD-PBE0": -17.8, "r²SCAN": -19.8, "PBEsol": -14.6, "PBEsol on the mesh": -18.7}, "axial_b_MHz": {"HSE06": -0.32, "DD-PBE0": -0.27, "r²SCAN": -0.34, "PBEsol": -0.24, "PBEsol on the mesh": -0.22}, "principal_values_in_HSE06_MHz": [-20.8, -20.1, -19.5]}], "agreement_between_methods": {"about": "Each is against HSE06. The overlap is 1 − Σ|s − s′|/Σ(|s| + |s′|) over all atoms, and is 1 where their spins are the same. The counts and the mean are over the shells above that have a principal value of 5 MHz or more in HSE06, and the mean is of the changes' sizes, in the principal value whose axis lies nearest to that of HSE06's largest.", "DD-PBE0": {"overlap_of_the_atoms'_spins": 0.96, "shells_with_the_same_sign_of_a": "8 of 8", "same_strongest_shell": true, "mean_change_in_the_largest_principal_value_percent": 10}, "r²SCAN": {"overlap_of_the_atoms'_spins": 0.98, "shells_with_the_same_sign_of_a": "8 of 8", "same_strongest_shell": true, "mean_change_in_the_largest_principal_value_percent": 6}, "PBEsol": {"overlap_of_the_atoms'_spins": 0.88, "shells_with_the_same_sign_of_a": "8 of 8", "same_strongest_shell": true, "mean_change_in_the_largest_principal_value_percent": 26}}, "host_crystal": {"space_group": "Fd-3m", "primitive_cell_Å": ["0.0000 2.7221 -2.7221", "-2.7221 -2.7221 0.0000", "0.0000 2.7221 2.7221"], "supercell_matrix": [[-3, -6, -3], [-3, 0, 3], [-3, 0, -3]], "nearest_image_Å": 16.3}, "run_times": ["a rough start in PBEsol or PBEsol+U, an HSE06 relaxation, and the couplings in HSE06 and then in the three other methods, and in PBEsol on a mesh, in VASP (217 atoms): 6,866 s on 32 vCPUs (AMD EPYC)."]}